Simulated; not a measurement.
{"formula": "TaIrS4", "space_group": "Pmn2_1", "property": "spin–orbit splittings at the band edges", "method": {"name": "r²SCAN with spin–orbit coupling", "program": "dft", "known_error": "In our tests on 11 semiconductors with no atom heavier than tellurium, r²SCAN's split-off energies were typically 5% under the measured ones (in Carrier and Wei, arXiv:cond-mat/0403409), while its gaps are usually too narrow, and its spin splittings have had only one test against measurement (Sakano et al., arXiv:1205.3005)."}, "notes": ["The bands, and so the gap, were made self-consistent with spin–orbit coupling, with no atom moved.", "Coordinates of k are in the reciprocal axes of the conventional cell."], "caution": "Some of these results are doubtful; see the notes after them.", "values": {"r²SCAN_gap_without_the_coupling_eV": 0.52, "r²SCAN_gap_with_the_coupling_eV": 0.51, "valence_top_at": "near k = (0.02, 0.5, 0.27)", "conduction_bottom_at": "near k = (0, 0.08, 0)", "valence_spin_splitting_meV": 1, "conduction_spin_splitting_meV": 10, "conduction_spin_splitting_coefficient_α_eV_Å": 0.14}, "structure": {"cell": {"a": 3.469, "b": 11.284, "c": 11.86}, "sites": [["Ir", "2a", 0, 0.035, 0], ["Ir", "2a", 0, 0.241, 0.4965], ["Ta", "2a", 0, 0.551, 1.0031], ["Ta", "2a", 0, 0.7567, 0.4957], ["S", "2a", 0, 0.0581, 0.3953], ["S", "2a", 0, 0.1886, 0.8607], ["S", "2a", 0, 0.3493, 0.1088], ["S", "2a", 0, 0.393, 0.6378], ["S", "2a", 0, 0.5549, 0.3911], ["S", "2a", 0, 0.7, 0.8667], ["S", "2a", 0, 0.8523, 0.1006], ["S", "2a", 0, 0.9076, 0.6304]], "relaxed_in": "r²SCAN+rVV10", "starting_structure": "a guess, made by putting other elements into another crystal's structure, and relaxing or resizing it with learned potentials"}, "ground_state": {"method": "r²SCAN+rVV10", "program": "dft", "energy_above_hull_meV_per_atom": 0, "magnetic_order": "none"}, "notes_on_the_results": {"notes": ["r²SCAN's gap with the coupling, 0.51 eV, is well under HSE06's with spin–orbit coupling, 0.99, which can make the spin splittings many times too large.", "Without the coupling, neither edge is a threefold level that lies clear of the other bands, so no split-off energy is given.", "Spins at the valence edge: the band's two branches lie 1.3 meV apart. The edge lies 0.127 Å⁻¹ from the zone-boundary point k = (0, 0.5, 0.5), where time reversal makes them meet, and 25 meV higher than the band there. That is more than the splitting, so the edge has been moved by something else, and no linear coefficient describes it.", "Spins at the conduction edge: the band's two branches lie 10 meV apart. The edge lies 0.046 Å⁻¹ from Γ, where time reversal makes them meet, and 4.4 meV lower than the band there. Near Γ they part by 2αk, with a linear coefficient α of 0.14 eV Å along [0 1 0], 0.07 along [1 0 0], and next to nothing at right angles to both. The spins keep mostly to one axis, along [1 0 0]. Their component along it makes up 91% of their squared length, with each direction of k weighted by its splitting squared. But the spin–orbit field that splits the branches keeps less to one axis than the spins do, since they follow it more fully along some axes than along others. The field's share, which is the largest α² over the sum of α² along α's three principal axes, is 82%, and counts as the overall share. Rashba's pattern makes up 21% of the spins' squared length, with the same weights.", "The remaining notes are on the crystal's structure and ground state.", "At its size, the gap in r²SCAN+rVV10 is typically 20 to 40% too narrow, by our tests, and can be under half the real one."]}, "run_times": {"this_property": ["r²SCAN single point (24 atoms, 24 k-points): 20 s on 4 vCPUs (AMD EPYC).", "r²SCAN single point (24 atoms, 96 k-points): 18 s on 16 vCPUs (AMD EPYC).", "r²SCAN single point with band energies, 2 runs (24 atoms, 48 k-points): 16 s (bands at 15 k-points) and 34 s (bands at 88 k-points) on 16 vCPUs (AMD EPYC).", "r²SCAN+SOC single point with band energies (24 atoms, 32 k-points, with a search for the band edges over many further k-points): 2.8 min on 16 vCPUs (AMD EPYC).", "Together these used 65 vCPU-minutes."]}}